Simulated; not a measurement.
{"formula": "EuCoN3", "space_group": "C2/m", "property": "magnetic ground state among collinear orders", "method": {"name": "r²SCAN", "program": "dft", "known_error": "On metals of V to Ni other than oxides and halides in our tests, it told rightly whether a magnet has a net moment or is an antiferromagnet in 82 of 96, made strong magnets' net moments 14% too large on average, and gave moments to 13 of 22 that have no magnetic order. Its competing phases and elements may have used any of our builds. Put on one zero, their energies agreed within 0.13 meV per atom in nine of ten, but about one magnetic run in fifty ended in another state."}, "notes": ["The moments are spins alone, and a site's is that within a sphere whose radius is about 0.4 of its atom's shortest bond.", "A label such as N1 counts that element's sites, in the structure's order.", "r²SCAN can make the volume of a compound of divalent Eu 5% too small.", "Plain r²SCAN's moments in the antiferromagnetic metals that we tested were about right where the measured ones are large, but 1 to 2 μB too high where those are about 2 μB or less. Plain r²SCAN also gives moments, small or large, to many metals that have no magnetic order.", "r²SCAN puts the magnetic metals Cr, Fe and Co too low in energy beside many of their compounds, so this crystal's energy above the hull may be too high."], "caution": "Some of these results are doubtful; see the notes after them.", "structure": {"cell": {"a": 10.872, "b": 3.873, "c": 7.465, "beta": 105.24}, "sites": [["Eu", "4i", 0.1688, 0, 0.2953], ["Co", "4i", 0.4576, 0, 0.3484], ["N", "4i", 0.3525, 0, 0.9564], ["N", "4i", 0.3724, 0, 0.5277], ["N", "4i", 0.3929, 0, 0.1172]], "relaxed_in": "r²SCAN", "starting_structure": "a calculated one from the Alexandria database"}, "values": {"magnetic_order": "antiferromagnetic", "kind_of_order_is_decided_in_this_method": true, "net_moment_μB_per_formula_unit": 0.0, "site_moments_μB": {"Eu": [6.48, -6.48], "Co": [0.72, -0.72], "N1": [0.06, -0.06], "N2": [0.09, -0.09]}, "list_of_orders": [{"order": "the ground state's order (spins opposed in all of the Co–Co pairs at 2.20 Å, all at 5.49 Å, all at 5.77 Å and none of the Co–Eu pairs at 3.05 Å)", "energy_meV_per_magnetic_atom": -10.1}, {"order": "spins opposed in all of the Co–Co pairs at 2.20 Å, none at 5.49 Å, all at 5.77 Å and none of the Co–Eu pairs at 3.05 Å", "energy_meV_per_magnetic_atom": -7.8}, {"order": "Co opposed to Eu (spins opposed in none of the Co–Co pairs at 2.20 Å, none at 5.49 Å, none at 5.77 Å and all of the Co–Eu pairs at 3.05 Å) (0.5 μB on Co)", "energy_meV_per_magnetic_atom": -3.3}, {"order": "parallel spins (0.4 μB on Co)", "energy_meV_per_magnetic_atom": 0}]}, "ground_state": {"method": "r²SCAN", "program": "dft", "energy_above_hull_meV_per_atom": 30}, "notes_on_the_results": {"notes": ["By their coarse meshes of k-points, the list's energies can be several meV off.", "Co spins are opposed in all of the Co–Co pairs at 2.21 Å. Eu spins are parallel out to 3.87 Å, and opposed in all of the Eu–Eu pairs at 4.94 Å and in all at 5.36 Å.", "This is the lowest state found from 31 collinear starts. The list's distances and energies, per Eu or Co atom, are from rougher runs with fewer k-points, on the structure relaxed from parallel spins. With the two compared states relaxed and with the full k-points, this state lies 11.8 meV per Eu or Co atom below parallel spins. The list leaves out further states, from +0.8 up.", "r²SCAN puts europium's filled 4f states too high, which often closes a gap. In that functional the crystal's electrons nearly fill whole bands, so the real one may well be a semiconductor."]}}